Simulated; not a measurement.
{"formula": "Li3BO3", "space_group": "P2_1/c", "property": "point defect", "of": {"defect": "Co on Li's site", "site": ["Li", "4e", 0.0087, 0.2324, 0.4826]}, "method": {"name": "HSE06 supercell at one k-point, with the atoms held where r²SCAN left them after a search in PBEsol, and corrected for its size", "program": "VASP 6.6.1, with our DFT code for the band gap and the permittivities, and pydefect 0.10.1 for the correction", "known_error": "Twelve levels of V to Ni in five semiconductors, none an oxide or halide, lay 0.2 eV too near the valence band on average and up to 0.75."}, "notes": ["Only the nearest neighbours are listed, so longer bonds may be left out.", "The remaining notes are on the crystal's structure and ground state.", "The gap in r²SCAN is typically 20 to 30% too narrow, by our tests."], "caution": "Some of these results are doubtful; see the notes after them.", "values": {"host_band_gap_eV": 7.27, "stable_charges": [2, 1, 0, -1, -2], "transition_levels": [{"charges": "+2/+1", "above_valence_band_eV": 0.23, "below_conduction_band_eV": 7.04}, {"charges": "+1/0", "above_valence_band_eV": 3.99, "below_conduction_band_eV": 3.28}, {"charges": "0/-1", "above_valence_band_eV": 5.88, "below_conduction_band_eV": 1.39}, {"charges": "-1/-2", "above_valence_band_eV": 6.88, "below_conduction_band_eV": 0.39}]}, "structure": {"cell": {"a": 3.24, "b": 9.143, "c": 8.272, "beta": 101}, "sites": [["Li", "4e", 0.0087, 0.2324, 0.4826], ["Li", "4e", 0.2239, 0.0231, 0.8879], ["Li", "4e", 0.4076, 0.5729, 0.8671], ["B", "4e", 0.302, 0.1861, 0.2458], ["O", "4e", 0.1363, 0.1736, 0.7215], ["O", "4e", 0.2725, 0.0935, 0.1118], ["O", "4e", 0.4728, 0.1375, 0.4015]], "relaxed_in": "r²SCAN", "starting_structure": "a measured one from the Crystallography Open Database"}, "ground_state": {"method": "r²SCAN", "program": "our DFT code", "energy_above_hull_meV_per_atom": 0, "magnetic_order": "none"}, "notes_on_the_results": {"notes": ["Charges from +4 to −4 were calculated, in a supercell of 112 atoms whose images lie 9.5 Å apart. There, at one mean-value k-point, away from Γ, VASP relaxed 50 defect structures with PBEsol, and then, with r²SCAN, the best at each charge that the defect held. A relaxation stops, often at its first step in the second functional, once it is predicted to gain under 4 meV more in the first or 8 meV in the second, and that gain is counted. One that runs out of steps may have up to 50 meV left. The size correction (after Kumagai and Oba) uses a static permittivity of 5.3 to 8.5 by axis. Of three sites it is on the one that is lowest at a charge of +2, by 0.82 and 1.07 eV in PBEsol. Its other charges were started only there, and on another site its levels may differ.", "VASP then ran HSE06 on seven of the defect's structures and on the perfect cell, with the atoms held. Those are the states that were stable in r²SCAN or might become so, with any other spin that lay lowest in PBEsol but that neither of the two could hold, and the hybrid hasn't tested any other charge. The valence-band top is the perfect cell's highest level, moved by r²SCAN's step from its k-point to the true top, and the gap of 7.3 eV is HSE06's by our DFT code.", "As the Fermi level rises through the gap, the defect's charge goes from +2 to +1, then 0, then −1, then −2. (+2/+1) lies 0.23 eV above the valence-band top and 7.04 eV below the conduction-band bottom. (+1/0) lies 3.99 eV above the valence-band top and 3.28 eV below the conduction-band bottom. (0/−1) lies 5.88 eV above the valence-band top and 1.39 eV below the conduction-band bottom. (−1/−2) lies 6.88 eV above the valence-band top and 0.39 eV below the conduction-band bottom.", "Counting from the valence-band top, the study from r²SCAN's energies, in the same gap, has (+2/+1) at 0.72 eV; (+1/0) at 3.74 eV; (0/−1) at 5.57 eV; (−1/−2) at 6.64 eV.", "At a charge of +2, with two unpaired electrons and 83% of the atoms' spin on one Co, it has 5 O at 1.85 to 1.97 Å and 1 B at 2.37 Å, where Li had 4 O at 1.94 to 2.01 Å and 1 B at 2.33 Å. At a charge of +1, with three unpaired electrons and 91% of the atoms' spin on one Co, it has 4 O at 1.93 to 2.09 Å and 1 B at 2.41 Å, where Li had 4 O at 1.94 to 2.01 Å and 1 B at 2.33 Å. At a charge of 0, with two unpaired electrons and 95% of the atoms' spin on one Co, it has 5 O at 1.97 to 2.31 Å and 1 B at 2.23 Å, where Li had 5 O at 1.94 to 2.43 Å and 2 B at 2.33 to 2.37 Å (of which 1 B is now 2.63 Å away), and lies 0.3 Å off the site. At a charge of −1, with one unpaired electron and 86% of the atoms' spin on one Co, it has 2 O at 1.84 to 1.89 Å and 2 B at 2.05 to 2.18 Å, where Li had 4 O at 1.94 to 2.01 Å and 1 B at 2.33 Å (of which 1 B is now 3.08 Å away and 2 O are now 2.47 to 2.98 Å away), and lies 0.8 Å off the site. At a charge of −2, it has 2 O at 1.89 to 1.93 Å and 2 B at 1.97 to 2.04 Å, where Li had 4 O at 1.94 to 2.01 Å and 1 B at 2.33 Å (of which 1 B is now 3.19 Å away and 2 O are now 2.53 to 3.14 Å away), and lies 0.9 Å off the site.", "At a charge of +2, HSE06 leaves a force of 0.8 eV/Å, net of any in the perfect cell, on an atom, so that state might gain up to some tenths of an eV by relaxing.", "Where Co has a partly filled d or f shell, its levels are less sure, since its structures and spins come from semilocal functionals, and a hybrid too can misplace such a shell. That near the valence-band top, and at so high a charge, (+2/+1) may not lie in the gap at all, given the error of the correction for the cell's size.", "In r²SCAN another spin lay about as low at a charge of +2. The hybrid may not have been run with that spin, so such a charge may be more stable than it seems here.", "In the study in r²SCAN, the last hole at a charge of +2 is bound hardly more deeply, if at all, than one that traps itself in the perfect crystal, which gains 0.97 eV with its self-interaction avoided. So it may belong or pass to the host, and that charge may not be stable. In the study in r²SCAN, the last electron at a charge of −2 is bound hardly more deeply, if at all, than one that traps itself in the perfect crystal, which gains 1.02 eV with its self-interaction avoided. So it may belong or pass to the host, and that charge may not be stable. HSE06 often makes so wide a gap too narrow, by a few tenths of an eV or, in the widest, by over 2 eV, so levels may lie further from one edge or both than is given, and one just inside the true gap may be missed."]}, "run_times": {"this_property": ["Our DFT code, r²SCAN single point (28 atoms, 48 k-points): 10 s on 4 vCPUs (AMD EPYC).", "Our DFT code, HSE06 single point (28 atoms, 20 k-points): 38 s on 16 vCPUs (AMD EPYC).", "Our DFT code, r²SCAN single point with band energies (28 atoms, 108 k-points, bands at 4 k-points): 7 s on 16 vCPUs (AMD EPYC).", "Our DFT code, r²SCAN DFPT Γ-point phonons, permittivity and Born charges with their ground state (28 atoms, 48 k-points, further k-points of its own for the field's response): 37 s on 16 vCPUs (AMD EPYC).", "pydefect, finite-size charge corrections, 62 runs: 2 to 4 s each on 4 vCPUs, summing to 2.5 min.", "Its runs, timed or not, include those on the perfect crystal, and the semilocal search for the defect's structures."]}}